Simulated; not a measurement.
{"material": "amorphous In₅₂Zn₃₆Sn₁₂ oxide", "nominal_atomic_percent": {"In": 21.85, "O": 57.98, "Sn": 5.04, "Zn": 15.13}, "how_its_cells_were_made": "The learned potential PET-MAD-S 1.6 cooled 6 melts of about 100 atoms (starting temperature 3100 to 3600 K) at 68 to 79 K/ps, with its pressure corrected to DFT's, to 45% of their starting temperature, and then to 300 K in a few ps. VASP, in r²SCAN+rVV10 without spin, then relaxed each glass's atoms and volume at 0 K. Springs kept the hot anions from pairing. So fast a quench leaves more disorder than a real glass has, and the composition may really crystallise or unmix.", "cell": "Number 2 of 6. One cell's values scatter about the glass's.", "atoms_in_the_cell": {"In": 22, "O": 58, "Sn": 5, "Zn": 15}, "structure": {"method": "A learned potential's quench, last relaxed in r²SCAN+rVV10 by our DFT code.", "cubic_cell_side_angstrom": 10.841, "positions_angstrom": {"In": [[4.11, 0.02, 3.02], [6.96, 0.7, 0.12], [9.74, 6.07, 4.58], [1.41, 10.42, 0.82], [4.28, 9.82, 10.2], [2.25, 0.97, 6.16], [3.96, 7.65, 2.33], [5.12, 9.66, 5.84], [10.28, 8.5, 9.17], [8.12, 3.42, 3.34], [8.36, 2.85, 9.33], [3.06, 4.46, 0.57], [10.42, 0.62, 4.2], [10.68, 2.6, 1.26], [8.92, 8.77, 5.69], [5.0, 6.4, 8.47], [0.68, 4.6, 9.32], [9.33, 5.77, 0.49], [7.53, 3.76, 6.49], [6.11, 4.49, 0.51], [1.34, 8.7, 4.1], [4.84, 2.89, 5.25]], "O": [[6.15, 4.56, 5.07], [0.77, 1.76, 7.58], [9.8, 5.06, 2.45], [0.94, 10.3, 5.44], [2.97, 8.79, 0.83], [0.82, 5.05, 4.81], [1.44, 7.83, 8.59], [10.07, 6.29, 9.4], [6.33, 9.9, 9.83], [8.66, 10.22, 4.16], [4.41, 5.83, 1.41], [2.44, 10.6, 9.73], [3.52, 10.29, 6.96], [9.1, 4.17, 5.09], [3.45, 4.12, 4.15], [4.58, 6.61, 4.18], [6.07, 8.14, 1.94], [6.48, 2.92, 8.08], [0.99, 4.69, 7.32], [9.41, 1.59, 5.95], [4.07, 5.53, 6.68], [8.5, 0.8, 9.12], [4.62, 3.28, 1.49], [10.19, 7.98, 4.03], [7.38, 2.74, 0.34], [9.6, 6.91, 6.62], [2.5, 3.2, 9.68], [3.41, 9.12, 3.83], [1.53, 3.65, 1.92], [7.16, 9.99, 6.5], [5.88, 10.46, 4.11], [8.16, 8.21, 9.22], [9.96, 3.81, 10.54], [2.59, 1.04, 1.91], [5.05, 7.73, 10.02], [0.99, 2.24, 4.82], [0.28, 1.13, 10.78], [2.08, 6.76, 3.17], [9.47, 1.97, 2.78], [8.59, 7.49, 1.42], [9.27, 3.79, 7.72], [1.93, 7.5, 5.9], [1.53, 5.75, 0.02], [4.87, 1.41, 9.86], [7.34, 5.93, 10.5], [3.74, 2.44, 6.95], [5.25, 7.91, 6.88], [4.72, 4.66, 9.66], [0.15, 8.74, 0.24], [3.61, 1.39, 4.5], [9.78, 9.62, 7.5], [6.87, 2.29, 4.78], [7.55, 7.15, 4.7], [6.91, 4.88, 2.49], [6.85, 5.76, 7.44], [0.36, 10.11, 2.65], [5.19, 0.04, 1.24], [8.03, 10.0, 1.13]], "Sn": [[2.77, 5.84, 5.06], [5.89, 6.42, 5.7], [4.49, 2.92, 8.68], [6.98, 8.12, 0.05], [10.74, 3.31, 6.21]], "Zn": [[1.81, 7.61, 10.61], [7.57, 0.61, 5.26], [9.72, 9.06, 1.87], [7.64, 9.98, 8.35], [4.94, 4.84, 3.06], [0.62, 6.62, 7.12], [2.37, 8.87, 7.31], [1.58, 1.47, 9.36], [7.09, 9.8, 2.8], [7.3, 6.82, 2.79], [0.9, 5.3, 2.72], [2.33, 2.58, 3.37], [8.46, 6.38, 8.26], [9.93, 0.68, 7.63], [4.01, 1.64, 0.72]]}}, "density": {"method": "The volume that VASP's r²SCAN+rVV10 gave after the learned potential's quench.", "known_error": "It was 4% from the measured density (root mean square) in 45 oxide glasses and dense films.", "g_per_cm3": 6.55}, "thermal_conductivity": {"method": "Calculated by the harmonic theory of Allen and Feldman, in r²SCAN+rVV10 without spin, by our plane-wave PAW DFT code. That relaxed the cell's atoms again at its volume, to 0.003 eV/Å, and found its force constants by perturbation theory, at 500 eV and Γ. They were interpolated to 4×4×4 wavevectors, with the long-ranged forces of the Born charges. A mode's diffusivity sums its couplings to the others by the heat flux, and we gave that sum's delta function a Gaussian's standard deviation of 0.99 meV, which is four spacings of the lower half of the modes. The modes have Bose–Einstein statistics, and the structure is frozen at every temperature. Anharmonicity, the long free paths of sound waves, any electrons' heat and a film's interfaces are left out.", "known_error": "It usually reads low, and it failed its check on films. For about 55 bulk oxide glasses at room temperature, it gave a median 0.8 of the measured value, and 0.65 to 1.1 for eight in ten. About a quarter of those were measured as diffusivities, which we multiplied by our own heat capacities. For 19 oxide and nitride films the median was 0.8 too, but that range was 0.5 to 1.6, and it predicted the changes between one laboratory's films no better than assuming none. In–Zn and In–Ga–Zn oxides read 0.45 to 0.75, and no oxide of Hf or Zr could be checked. Other temperatures are nearly unchecked, and the cold values can be much lower still, as Si₃N₄'s was at 100 K.", "at_300_k_w_per_m_k": 0.77, "along_x_y_and_z_at_300_k_w_per_m_k": [0.773, 0.757, 0.779], "by_temperature_w_per_m_k": {"100 K": 0.434, "150 K": 0.569, "200 K": 0.663, "250 K": 0.726, "300 K": 0.77, "400 K": 0.822, "500 K": 0.849, "600 K": 0.865}}, "dielectric_response": {"method": "Perturbation theory in r²SCAN+rVV10 by our DFT code, on a shifted 2×2×2 mesh, with the ions' part from the harmonic modes at Γ. One soft mode can dominate that part in a cell.", "known_error": "These weren't themselves checked against measurements. In 356 oxide cells both constants were a median 2% above those of a method in VASP, whose static constant erred by about 25% against measured oxides. That one was 1.6 to 1.8 times too high for five of nine films with much La or Zr, and only 0.4 to 0.6 of the four highest measured constants, those of Nb₂O₅, SrTa₂O₆, LaLuO₃ and a bismuth borate.", "electronic_dielectric_constant": 4.54, "static_dielectric_constant": 16.0, "mean_born_charges_e": {"In": 3.24, "O": -2.13, "Sn": 4.04, "Zn": 2.15}}, "run_times": ["r²SCAN+rVV10 relaxation, perturbation theory with a field and Allen–Feldman sums in our DFT code (100 atoms): 717 s on 16 vCPUs (AMD EPYC)."]}